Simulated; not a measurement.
{"formula": "CaIrTeO6", "space_group": "P-31c", "property": "a calculation that gave no result", "of": {"calculation": "magnetocrystalline anisotropy", "settings": {"functional": "r2SCAN", "self-consistent": false}}, "method": {"name": "magnetocrystalline anisotropy, for the crystal as relaxed in r²SCAN", "program": "dft"}, "notes": ["The remaining notes are on the crystal's structure and ground state.", "The magnetic orders were compared without spin–orbit coupling, which is strong on Ir, and can change which is lowest.", "r²SCAN can choose the wrong magnetic order, or give one to a crystal that really has none."], "caution": "The crystal's structure or ground state is in some doubt; see the notes after the results.", "structure": {"cell": {"a": 5.228, "c": 9.957}, "sites": [["Ca", "2b", 0, 0, 0], ["Ir", "2c", "1/3", "2/3", 0.25], ["Te", "2d", "2/3", "1/3", 0.25], ["O", "12i", 0.0069, 0.3674, 0.6434]], "relaxed_in": "r²SCAN", "starting_structure": "a calculated one from the Alexandria database"}, "ground_state": {"method": "r²SCAN", "program": "dft", "energy_above_hull_meV_per_atom": 33, "magnetic_order": "antiferromagnetic", "kind_of_order_is_decided_in_this_method": false}, "notes_on_the_results": {"notes": ["The anisotropy is not settled, since second variation couldn't be solved, and self-consistent runs alone aren't made for an order of so low a symmetry. The finest k-mesh has 75 points, with a smearing of 0.05 eV.", "The remaining notes are on the crystal's structure and ground state.", "The magnetic order is undecided, since the lowest states are too close to rank with confidence.", "The gap depends on the order: in r²SCAN and on the same k-points, another state, with a net moment of 1.0 μB per formula unit, has a gap that is 0.12 eV narrower.", "A distortion to a lower symmetry strains the crystal by up to 1.3% and shifts atoms by up to 0.05 Å, which is averaged out in the structure that is given.", "Without a U, the gap in r²SCAN of a compound with moments on an open d shell can be several times too narrow."]}, "run_times": {"this_calculation": ["r²SCAN single point with force-theorem magnetic anisotropy, stopped by an error (18 atoms, 75 k-points, spin-polarised): 63 s on 16 vCPUs (AMD EPYC).", "r²SCAN single point (18 atoms, 75 k-points, spin-polarised): 33 s on 16 vCPUs (AMD EPYC).", "pymatgen, Ewald sums of magnetic dipoles: 1 s on 4 vCPUs (Intel Xeon).", "Together these used 26 vCPU-minutes."]}}